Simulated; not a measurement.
{"formula": "C10H12Cl2N2", "space_group": "P2_1/c", "property": "relaxed structure and formation energy", "method": {"name": "r²SCAN+rVV10", "program": "dft", "known_error": "On molecular and organic crystals with hydrogen in our tests, none with a Hubbard U, it put 14 formation energies 0.1 eV per atom below their measured enthalpies, and made volumes 5% too small, on average. Its competing phases and elements may have used any of our builds. Put on one zero, their energies agreed within 0.13 meV per atom in nine of ten, but about one magnetic run in fifty ended in another state."}, "notes": ["The hull is built from a list of measured and predicted phases of these elements, in the same method. Most of those were relaxed by a learned potential and then loosely by DFT, which in a few left the potential's cell as it was.", "The formation energy leaves out zero-point energy, which matters with so much hydrogen, and in our tests those of compounds rich in N–H bonds lay 0.06 to 0.19 eV per atom below their measured enthalpies.", "The cohesive energy is relative to free atoms, and not to free molecules.", "An organic compound can lie far above the hull and still keep, since its bonds change only over high barriers.", "The groups are judged by their atoms' distances, and leave out bonds to metals.", "A label such as C1 counts that element's sites, in the structure's order.", "The formation energy is relative to graphite, H₂ molecules, N₂ molecules and Cl₂ molecules.", "Our list of phases has no other structure of this formula, so none was compared.", "In a crystal of molecules, the gap in r²SCAN+rVV10 was typically 35 to 45% narrower than by G₀W₀ in our tests."], "structure": {"cell": {"a": 8.54, "b": 5.073, "c": 12.144, "beta": 102.38}, "sites": [["C", "4e", 0.0622, 0.1516, 0.3664], ["C", "4e", 0.0844, 0.5061, 0.5025], ["C", "4e", 0.1038, 0.6369, 0.1395], ["C", "4e", 0.1545, 0.332, 0.4358], ["C", "4e", 0.1734, 0.696, 0.5754], ["H", "4e", 0.1179, 0.0178, 0.3166], ["H", "4e", 0.1771, 0.4954, 0.1946], ["H", "4e", 0.2823, 0.1615, 0.9394], ["H", "4e", 0.369, 0.7437, 0.5], ["H", "4e", 0.396, 0.6264, 0.1284], ["H", "4e", 0.4068, 0.546, 0.6137], ["N", "4e", 0.3439, 0.7156, 0.5802], ["Cl", "4e", 0.445, 0.7172, 0.8518]], "relaxed_in": "r²SCAN+rVV10", "before_relaxation": {"source": "a measured one from the Crystallography Open Database", "space_group": "P2_1/c", "cell": {"a": 8.577, "b": 5.165, "c": 12.2, "beta": 102.39}, "sites": [["C", "4e", 0.0631, 0.1575, 0.3674], ["C", "4e", 0.084, 0.5054, 0.5029], ["C", "4e", 0.1028, 0.6436, 0.1392], ["C", "4e", 0.1545, 0.3342, 0.4366], ["C", "4e", 0.1725, 0.6932, 0.5763], ["H", "4e", 0.1108, 0.0459, 0.3245], ["H", "4e", 0.1644, 0.5235, 0.1864], ["H", "4e", 0.2639, 0.1581, 0.9402], ["H", "4e", 0.3615, 0.7372, 0.5139], ["H", "4e", 0.3838, 0.6565, 0.1265], ["H", "4e", 0.391, 0.5653, 0.6105], ["N", "4e", 0.3439, 0.7116, 0.5824], ["Cl", "4e", 0.4478, 0.7143, 0.8544]]}}, "values": {"formation_energy_eV_per_atom": -0.226, "energy_above_hull_meV_per_atom": 150, "cohesive_energy_eV_per_atom": 4.74, "band_gap_eV": 2.94, "gap_is_direct": false, "least_direct_gap_eV": 2.96, "density_g_per_cm3": 1.49, "volume_Å3_per_atom": 9.88, "magnetic_order": "none", "covalent_groups_of_non_metals_per_formula_unit": {"C10H12N2": 1}, "dimensions_of_bonding": 0, "is_polar": false, "nearest_neighbours_Å": {"H–N": 1.03, "C–H": 1.08, "C–C": 1.37, "H–Cl": 2.05}, "neighbours": {"C1, C3 and C4": "1 H at 1.08 Å and 2 C at 1.37 to 1.42 Å (C–C–C 120 to 121°)", "C2": "3 C (1 at 1.41, 1 at 1.42 and 1 at 1.43 Å)", "C5": "2 C at 1.37 and 1.41 Å and 1 N at 1.45 Å", "H1, H2 and H3": "1 C at 1.08 Å", "H4, H5 and H6": "1 N at 1.03 to 1.05 Å, facing 1 Cl at 2.05 to 2.19 Å (N–H···Cl 149 to 173°)", "N": "3 H (1 at 1.03 and 2 at 1.05 Å) and 1 C at 1.45 Å", "Cl": "2 H at 2.05 and 2.08 Å (92° apart)"}, "lowest_mixture_of_other_formulas": [{"formula": "NH4Cl", "space_group": "P-43m", "share_of_atoms": 0.462, "formation_energy_eV_per_atom": -0.706, "structure_is_from": "the Materials Project"}, {"formula": "C", "share_of_atoms": 0.346}, {"formula": "CH4", "space_group": "I-43m", "share_of_atoms": 0.192, "formation_energy_eV_per_atom": -0.258, "structure_is_from": "the Materials Project"}], "energy_above_that_mixture_meV_per_atom": 150}, "measured": ["Measured at 173 K: a = 8.577 Å, b = 5.165 Å, c = 12.200 Å and β = 102.39° (Boufas et al., Acta Crystallographica E, 2006; COD 2210970). The relaxed volume is 2.6% smaller. In the measured cell, the relaxed fractional coordinates put every atom but H within 0.04 Å of its measured place, and every H within 0.20 Å. A measured place of H is often rough, above all where it was found with X-rays, which hardly see H and put it too near the atom that it is bonded to."], "notes_on_the_results": {"notes": ["DFT reaches this structure both by itself and after a learned potential has taken the relaxation's first steps. No distortion of lower symmetry was looked for, except any that an order of spins or orbitals brings, so the crystal may be unstable against one.", "The strongest bonds, judged by their lengths, form separate C₁₀H₁₂N₂ groups and single Cl atoms, and the shortest contact between those is H–Cl at 2.05 Å. Between atoms other than H it is N–Cl at 3.10 Å.", "No moments survive from a start with parallel spins.", "The band gap is indirect, from the zone-boundary point k = (0.5, 0.5, 0) to a point near k = (0.48, 0.41, −0.02). At their nearest, the two edges' k-points lie 0.12 Å⁻¹ apart. The least direct gap lies at a point near k = (0.48, 0.46, 0.01). Here k is in the reciprocal axes of the conventional cell."]}, "run_times": {"relaxation_and_ground_state": ["The learned potential PET-MAD, first guess at the structure, which DFT may not use (52 atoms): 39 s on 4 vCPUs (AMD EPYC).", "r²SCAN+rVV10 single point, 2 runs (52 atoms, 18 k-points, spin-polarised): 8 to 10 s each on 16 vCPUs (AMD EPYC).", "r²SCAN+rVV10 relaxation, 4 runs (52 atoms): from 12 s (12 k-points, 6 steps) to 24 s (18 k-points, 12 steps) on 16 vCPUs (AMD EPYC), summing to 63 s.", "r²SCAN+rVV10 single point with band energies, 4 runs (52 atoms, 18 k-points): from 11 s (bands at 48 k-points) to 14 s (bands at 62 k-points) on 16 vCPUs (AMD EPYC), summing to 50 s.", "Together these used 38 vCPU-minutes."]}}